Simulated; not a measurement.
{"formula": "RbIn3Cr2O8(OH)6", "space_group": "R-3m", "property": "Bader charges", "method": {"name": "r²SCAN, with Bader's analysis of the density", "program": "our DFT code", "known_error": "In our tests on over 100 crystals, our DFT code's and VASP's mean charges of an element differed by 0.01 e in the median, and by about 0.3 e at most, in perchlorates, where our DFT code's match a calculation with all the electrons."}, "notes": ["Sites are numbered by element in the order of the structure's list, and are given only where an element's atoms differ by 0.05 e or more.", "A Bader charge is not an oxidation state: in a salt it's usually smaller, and in an alloy it also counts how the atoms share the space.", "Our own script averages the atoms' charges, and gives any maximum of the density on a bond between two like atoms of a non-metal or metalloid to those atoms.", "The remaining notes are on the crystal's structure and ground state.", "In a chromate or an alkali metal's vanadate, the gap in r²SCAN can be too wide, as four were by 15 to 23% in our tests."], "values": {"mean_charges_e": {"Rb": 0.89, "In": 2.06, "Cr": 2.2, "O": -1.08, "H": 0.61}, "charges_of_unlike_sites_e": {"O1": -0.89, "O2": -0.96, "O3": -1.27}, "mean_basin_volumes_Å3": {"Rb": 23.4, "In": 11.5, "Cr": 7.3, "O": 16.7, "H": 2.2}}, "structure": {"cell": {"a": 7.836, "c": 18.055}, "sites": [["Rb", "3a", 0, 0, 0], ["In", "9d", 0.5, 0, 0.5], ["Cr", "6c", 0, 0, 0.3142], ["O", "6c", 0, 0, 0.4041], ["O", "18h", 0.1137, 0.8863, 0.7181], ["O", "18h", 0.128, 0.872, 0.1349], ["H", "18h", 0.1385, 0.8615, 0.5512]], "relaxed_in": "r²SCAN", "starting_structure": "a calculated one from the Materials Cloud three-dimensional crystals database, as copied in the data set Massive Atomic Diversity"}, "ground_state": {"method": "r²SCAN", "program": "our DFT code", "energy_above_hull_meV_per_atom": 1, "magnetic_order": "none"}, "run_times": {"this_property": ["Our DFT code, r²SCAN single point with Bader charges (26 atoms, 5×5×5 k-mesh): 25 s on 4 vCPUs (AMD EPYC)."]}}